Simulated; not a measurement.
{"formula": "YCoIrSi2", "space_group": "I-4m2", "property": "optical response and colour of a metal", "method": {"name": "r²SCAN", "program": "dft", "known_error": "In our tests on 21 metals, its reflectance near 633 nm missed the measured one by 4 percentage points in the median, but by 19 to 28 in copper, TiN and AuAl₂, and in an earlier test by 38 in VN."}, "notes": ["The spectrum is that of independent particles, without local fields or spin–orbit coupling. The free electrons' damping isn't calculated, but taken as 0.1 eV. The transitions between bands are smeared by 0.1 eV, and their lifetimes, which would smooth peaks and dips, are left out.", "A reflectance is a flat surface's at normal incidence, and the colour is that of its mirror reflection in daylight. They and ε are means over polarisations. The film is free-standing and has that mean ε, and the sunlight is AM1.5G. The sphere is far smaller than the wavelength, and a value for a range is a mean over photon energy. The dip is the lowest clear local minimum from 390 to 750 nm, and its place is only rough.", "The lowest plasmon is taken as the first energy at which ε₁ rises through zero with an ε₂ under 2, or under 5 if that zero is sharp. The strongest peak of energy loss can lie far higher. Over 8 eV ε₁ often grazes zero, so the plasmon can be many eV wide, and another zero could have counted. Its energy hasn't been tested against measurement."], "values": {"unscreened_plasma_energy_of_free_electrons_eV": 4.21, "least_unscreened_plasma_energy_over_polarisations_eV": 3.59, "polarisation_of_plasmon_and_onset": "along c", "lowest_plasmon_eV": 17.81, "interband_onset_eV": null, "reflectance_percent": {"450 nm": 45, "550 nm": 41, "633 nm": 54, "650 nm": 55}, "permittivity_at_633_nm": {"ε1": -2.3, "ε2": 17}, "dip_in_reflectance": {"wavelength_nm": 520, "reflectance_percent": 38}, "interband_ε2": {"0.5 eV": 33, "0.75 eV": 37, "1 eV": 32, "1.25 eV": 24, "1.5 eV": 19, "2 eV": 15, "3 eV": 12, "5 eV": 8.5}, "plasmonic_quality_−ε1/ε2_at_633_nm": 0.14, "colour_CIELAB": {"L*": 72, "a*": 11, "b*": -1, "C*": 11}, "sunlight_absorbed_by_an_opaque_piece_percent": 45, "daylight_through_a_10_nm_film_percent": 36, "width_of_hyperbolic_range_eV": 0.0, "absorption_of_a_small_sphere_in_water_um2_per_um3": {"400 to 700 nm": 18, "700 to 1350 nm": 5.7}, "mean_interband_ε2_from_800_to_2500_nm": 29}, "structure": {"cell": {"a": 3.956, "c": 9.908}, "sites": [["Y", "2a", 0, 0, 0], ["Co", "2c", 0, 0.5, 0.25], ["Ir", "2d", 0, 0.5, 0.75], ["Si", "4e", 0, 0, 0.3755]], "relaxed_in": "r²SCAN", "starting_structure": "a calculated one from the Open Quantum Materials Database"}, "ground_state": {"method": "r²SCAN", "program": "dft", "energy_above_hull_meV_per_atom": 0, "magnetic_order": "none"}, "notes_on_the_results": {"notes": ["The free electrons' plasma energy is 4.21 eV (3.6 across c and 5.2 along c). The plasmon is given for light polarised along c, where the crystal conducts best. That polarisation's ε₁ first rises through zero at 2.12 eV, but with an ε₂ of 6.1 that is too damped to count as a plasmon. The lowest zero that is sharp, or has little loss, is the plasmon at 17.81 eV.", "Up to 8 eV, the mean ε₂ of the transitions between bands has local peaks of 38 at 0.8 eV and 14 at 2.7 eV. For light polarised along c, the ε₂ of the transitions between bands is already over 1 at 0.3 eV, the lowest energy that is looked at, so no onset is given. A clear window, in which it stays under 1 just above the plasmon, is looked for only where the plasmon lies under 5 eV.", "At 633 nm, depending on the polarisation, it reflects 56% across c and 48% along c, a contrast of 8 points.", "Between 0.5 and 5 eV, a small sphere of it in water absorbs with its most prominent peak at 2.08 eV, where its cross-section for each volume is 19 μm² per μm³ and ε is −0.71 + 6.1i for the polarisation that absorbs most. By 5 eV that cross-section has risen further, to 41. The sphere's plasmon needs ε₁ near −3.5 and a small ε₂.", "From 0.61 eV to 1.89 eV, ε₁ is negative for one polarisation and positive for another, and that is the widest of several such stretches. But to count as hyperbolic it has to be larger in size than ε₂ in both, and no such range is 0.05 eV wide. Within that stretch it comes nearest at 0.80 eV, where ε is 14 + 29i across c and −33 + 66i along c."]}, "run_times": {"this_property": ["r²SCAN single point with independent-particle optics (5 atoms, 864 k-points, 67 bands, k·p interpolation between the k-points): 46 s on 4 vCPUs (AMD EPYC)."]}}